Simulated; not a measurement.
{"formula": "RhAu2Zn4", "space_group": "I4/mmm", "property": "plasma frequency and Fermi velocity", "method": {"name": "r²SCAN", "program": "The DFT code and BoltzTraP2 26.3.1", "known_error": "In our tests on 28 metals, its plasma frequencies missed the measured ones by 13% in the median and were mostly too high, most of all in the magnets Fe and FeSn, at 1.7 and 2.6 times the measured."}, "notes": ["BoltzTraP2 interpolated the bands from 444 irreducible k-points. The sums over the Fermi surface are at 300 K, without spin–orbit coupling. The plasma frequency is Drude's, unscreened. All electrons are taken to have one mean free path λ, which isn't calculated. Correlations that make electrons heavier are left out."], "structure": {"cell": {"a": 4.287, "c": 12.209}, "sites": [["Rh", "2a", 0, 0, 0], ["Au", "4e", 0, 0, 0.2429], ["Zn", "8g", 0, 0.5, 0.1095]], "relaxed_in": "r²SCAN", "starting_structure": "a calculated one from the Alexandria database"}, "values": {"plasma_frequency_eV": 7.0, "rms_fermi_velocity_1e5_m_per_s": 8.91, "resistivity_times_mean_free_path_1e-16_ohm_m2": 9.37, "lowest_plasma_frequency_eV": 6.67, "highest_plasma_frequency_eV": 7.15, "resistivity_times_mean_free_path_along_best_axis_1e-16_ohm_m2": 9.18, "resistivity_times_mean_free_path_along_worst_axis_1e-16_ohm_m2": 9.78}, "ground_state": {"method": "r²SCAN", "program": "dft", "energy_above_hull_meV_per_atom": 98, "magnetic_order": "none"}, "notes_on_the_results": {"notes": ["The plasma frequency is 7.15 eV in the ab plane and 6.67 along c, with a root mean square of 7.00. On their own k-mesh, these sums have 0.38 states per eV and atom at the Fermi level.", "The resistivity times λ is 9.18 × 10⁻¹⁶ Ω m² in the ab plane and 9.78 along c, with a harmonic mean of 9.37."]}, "run_times": {"this_property": ["r²SCAN single point with band energies, 2 runs (7 atoms, 400 k-points): 20 s (bands at 87 k-points) and 29 s (bands at 180 k-points) on 4 vCPUs (Intel Xeon).", "r²SCAN single point with band energies, 3 runs (7 atoms, 400 k-points): from 13 s (bands at 444 k-points) to 18 s (bands at 320 k-points) on 16 vCPUs (Intel Xeon), summing to 45 s.", "BoltzTraP2, band interpolation and Boltzmann transport, 3 runs (7 atoms, 6 bands): from 14 s (444 irreducible k-points) to 17 s (87 irreducible k-points) on 4 vCPUs (AMD EPYC), summing to 46 s.", "Together these used 18 vCPU-minutes."]}}